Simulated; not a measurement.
{"material": "amorphous Si₇₆Ba₁₇B₇ oxide", "nominal_atomic_percent": {"B": 2.5, "Ba": 6.08, "O": 64.22, "Si": 27.19}, "how_its_cells_were_made": "The learned potential PET-MAD-S 1.6 cooled 6 melts of about 99 atoms (starting temperature 4300 to 4500 K) at 120 K/ps, with its pressure corrected to DFT's, to 45% of their starting temperature, and then to 300 K in a few ps. VASP, in r²SCAN+rVV10 without spin, then relaxed each glass's atoms and volume at 0 K. Springs kept the hot anions from pairing. So fast a quench leaves more disorder than a real glass has, and the composition may really crystallise or unmix.", "caution": "Some of these results are doubtful; see the notes after them.", "cells": 6, "density": {"method": "The volume that VASP's r²SCAN+rVV10 gave after the learned potential's quench.", "known_error": "It was 4% from the measured density (root mean square) in 45 oxide glasses and dense films.", "g_per_cm3": 2.87}, "thermal_conductivity": {"method": "Calculated by the harmonic theory of Allen and Feldman, in r²SCAN+rVV10 without spin, by our plane-wave PAW DFT code. That relaxed each cell's atoms again at its volume, to 0.003 eV/Å, and found its force constants by perturbation theory, at 500 eV and Γ. They were interpolated to 4×4×4 wavevectors, with the long-ranged forces of the Born charges. A mode's diffusivity sums its couplings to the others by the heat flux, and we gave that sum's delta function a Gaussian's standard deviation of 1.4 to 1.5 meV, which is four spacings of the lower half of the modes. The modes have Bose–Einstein statistics, and the structure is frozen at every temperature. Anharmonicity, the long free paths of sound waves, any electrons' heat and a film's interfaces are left out.", "known_error": "It usually reads low, and it failed its check on films. For about 55 bulk oxide glasses at room temperature, it gave a median 0.8 of the measured value, and 0.65 to 1.1 for eight in ten. About a quarter of those were measured as diffusivities, which we multiplied by our own heat capacities. For 19 oxide and nitride films the median was 0.8 too, but that range was 0.5 to 1.6, and it predicted the changes between one laboratory's films no better than assuming none. In–Zn and In–Ga–Zn oxides read 0.45 to 0.75, and no oxide of Hf or Zr could be checked. Other temperatures are nearly unchecked, and the cold values can be much lower still, as Si₃N₄'s was at 100 K.", "numerical_tests": "In tests on three to fourteen oxide cells each, other k-points, a higher cutoff or HSE06 moved the value at 300 K by under 2%. Twice the atoms moved Al₂O₃'s by 2%, and SiO₂'s by −1 ± 8%. VASP's force constants, with our own sum, agreed within 3% in two cells.", "cautions": ["Some of these results are doubtful; see the notes after them."], "at_300_k_w_per_m_k": 0.68, "its_standard_error_over_the_cells": 0.02, "by_cell_at_300_k_w_per_m_k": {"1": 0.703, "2": 0.665, "3": 0.662, "4": 0.736, "5": 0.603, "6": 0.712}, "thermal_diffusivity_at_300_k_mm2_per_s": 0.407, "by_temperature_w_per_m_k": {"100 K": 0.357, "150 K": 0.481, "200 K": 0.569, "250 K": 0.632, "300 K": 0.68, "400 K": 0.747, "500 K": 0.79, "600 K": 0.818}, "notes_on_the_results": {"cautions": ["In cells 1, 2 and 3, some interpolated modes away from Γ are imaginary, and are left out."]}}, "minimum_thermal_conductivity": {"method": "Cahill and Pohl's formula, for comparison, with the speeds of sound from Voigt's averages of VASP's r²SCAN+rVV10 elastic constants. For those a learned potential proposed how the ions follow a strain.", "known_error": "For about 75 oxides and nitrides, the value at 300 K was a median 1.0 times the measured one, and 0.7 to 1.6 for eight in ten. Such cells' Young's moduli average about a fifth under the measured ones, so the speeds are probably a tenth low.", "longitudinal_and_transverse_speeds_km_per_s": [4.68, 2.76], "at_300_k_w_per_m_k": 0.84, "at_high_temperature_w_per_m_k": 0.92}, "thermodynamics": {"method": "Our harmonic sums over the same r²SCAN+rVV10 modes of our DFT code, at constant volume.", "known_error": "They weren't checked against measurements. They leave out anharmonicity, expansion, the glass transition and the configurational entropy.", "heat_capacity_j_per_g_k": {"100 K": 0.239, "150 K": 0.351, "200 K": 0.442, "250 K": 0.519, "300 K": 0.583, "400 K": 0.681, "500 K": 0.748, "600 K": 0.794}, "vibrational_entropy_at_300_k_j_per_k_and_mole_of_atoms": 16.6, "zero_point_energy_mev_per_atom": 98.0}, "vibrations": {"method": "Our sums over the same harmonic r²SCAN+rVV10 modes and Allen–Feldman diffusivities of our DFT code, with the cells pooled. A participation ratio is 1 where all atoms share a mode's energy equally.", "known_error": "They weren't checked against measurements. In four cells of various glasses, VASP's wavenumbers agreed within about 5 cm⁻¹ (root mean square). So small a cell describes the lowest band poorly, and overstates a localised mode's participation ratio.", "columns": ["per cent of the modes", "their mean diffusivity in mm²/s", "per cent of the conductivity at 300 K", "their mean participation ratio at Γ", "per cent of the infrared intensity at Γ, by the Born charges of every cell"], "by_wavenumber_per_cm": {"0 to 100": [10.1, 0.592, 23.5, 0.2, 0.6], "100 to 200": [12.7, 0.528, 25.4, 0.43, 1.5], "200 to 300": [11.3, 0.449, 17.9, 0.43, 1.6], "300 to 400": [12.2, 0.382, 14.7, 0.45, 3.8], "400 to 500": [11.4, 0.293, 9.2, 0.43, 9.9], "500 to 600": [5.1, 0.193, 2.3, 0.36, 2.9], "600 to 700": [4.7, 0.25, 2.2, 0.31, 2.7], "700 to 800": [6.5, 0.22, 2.1, 0.26, 5.1], "800 to 900": [4.4, 0.103, 0.6, 0.16, 4.4], "900 to 1000": [3.9, 0.08, 0.3, 0.1, 16.0], "1000 to 1100": [8.7, 0.182, 1.0, 0.19, 29.8], "1100 to 1200": [6.4, 0.23, 0.7, 0.17, 14.5], "1200 to 1300": [1.5, 0.172, 0.1, 0.07, 2.7], "1300 to 1400": [0.4, 0.047, 0.0, 0.03, 1.8], "1400 to 1500": [0.4, 0.041, 0.0, 0.02, 2.0], "1500 to 1600": [0.1, 0.022, 0.0, 0.02, 0.5], "2000 to 2100": [0.1, 0.035, 0.0, 0.02, 0.3]}}, "dielectric_response": {"method": "Perturbation theory in r²SCAN+rVV10 by our DFT code, on a shifted 2×2×2 mesh, with the ions' part from the harmonic modes at Γ. One soft mode can dominate that part in a cell, so these are medians over every cell.", "known_error": "These weren't themselves checked against measurements. In 356 oxide cells both constants were a median 2% above those of a method in VASP, whose static constant erred by about 25% against measured oxides. That one was 1.6 to 1.8 times too high for five of nine films with much La or Zr, and only 0.4 to 0.6 of the four highest measured constants, those of Nb₂O₅, SrTa₂O₆, LaLuO₃ and a bismuth borate.", "electronic_dielectric_constant": 2.34, "static_dielectric_constant": 5.76, "mean_born_charges_e": {"B": 2.13, "Ba": 2.57, "O": -1.67, "Si": 3.18}}, "notes_on_the_results": {"caution": ["In these cells, as last relaxed in r²SCAN+rVV10 by our DFT code, boron has only two neighbours within 2 Å at 1 of 14 sites. The learned potential's fast quench often leaves such atoms, which a real glass needn't have. In r²SCAN+rVV10, cells with them typically have a harmonic mode at 1,800 to 2,100 cm⁻¹, which cells without them lack."]}, "run_times": ["r²SCAN+rVV10 relaxation, perturbation theory with a field and Allen–Feldman sums in our DFT code, 6 runs (98 to 103 atoms): 403 to 526 s each on 16 vCPUs (AMD EPYC)."]}